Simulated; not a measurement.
{"formula": "ScZrIn2", "space_group": "Pmmm", "property": "a calculation that gave no result", "of": {"calculation": "magnetocrystalline anisotropy", "settings": {"functional": "r2SCAN", "self-consistent": false}}, "method": {"name": "magnetocrystalline anisotropy, for the crystal as relaxed in r²SCAN", "program": "dft"}, "notes": ["The remaining notes are on the crystal's structure and ground state.", "r²SCAN can give a metal moments that are too large, or that the real one lacks, and can choose the wrong order."], "caution": "The crystal's structure or ground state is in some doubt; see the notes after the results.", "structure": {"cell": {"a": 3.157, "b": 4.402, "c": 6.359}, "sites": [["Sc", "1a", 0, 0, 0], ["Zr", "1c", 0, 0, 0.5], ["In", "2t", 0.5, 0.5, 0.2491]], "relaxed_in": "r²SCAN", "starting_structure": "a calculated one from the Alexandria database"}, "ground_state": {"method": "r²SCAN", "program": "dft", "energy_above_hull_meV_per_atom": 11, "magnetic_order": "antiferromagnetic", "kind_of_order_is_decided_in_this_method": false}, "notes_on_the_results": {"notes": ["The anisotropy is not settled, since the spins' response to spin–orbit coupling could not be solved.", "The remaining notes are on the crystal's structure and ground state.", "Another structure of this formula, one from Alexandria in space group P4/mmm, lies 9 meV per atom below the crystal.", "The magnetic order is undecided, since the lowest states are too close to rank with confidence."]}, "run_times": {"this_calculation": ["r²SCAN single point with force-theorem magnetic anisotropy, stopped by an error (16 atoms, 120 k-points, spin-polarised): 2.6 min on 16 vCPUs (Intel Xeon)."]}}